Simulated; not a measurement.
{"formula": "YPtCrO6", "space_group": "P-31c", "property": "electronic permittivity and Born charges", "method": {"name": "HSE06 perturbation theory, with the ions held, on the structure from r²SCAN, in its magnetic order and averaged over that order's domains", "program": "dft", "known_error": "In our tests of HSE06 on 15 magnetic insulators, beside four in which it gave no value or didn't finish, the electronic permittivity was typically 6% from the measured one, and no crystal's mean error was much over 10%, except in two compounds of Eu, whose values were 20 and 51% too high, but no tested crystal had a moment on a 4d or 5d metal."}, "notes": ["HSE06, or a U, can also open a gap in a crystal that is really a metal, and an insulator's response then doesn't apply to it.", "The indices and the reflectance, at normal incidence, hold well below the gap and above the vibrations, and the polarisability is by Clausius and Mossotti's relation. A single permittivity is a mean over directions, and the single index and the reflectance follow from the mean electronic permittivity. The principal indices are listed lowest first, and the birefringence is their spread.", "Tensors have x along a and y in the plane of a and b, and a Born tensor is that of the atom at its site's listed position, with a row for each direction of the field.", "The structure's stability wasn't tested in HSE06.", "The remaining notes are on the crystal's structure and ground state.", "Without a U, r²SCAN can turn an insulating oxide or halide with moments into a metal.", "r²SCAN can give a metal moments that are too large, or that the real one lacks, and can choose the wrong order."], "caution": "Some of these results are doubtful; see the notes after them.", "structure": {"cell": {"a": 5.076, "c": 9.611}, "sites": [["Y", "2b", 0, 0, 0], ["Pt", "2c", "1/3", "2/3", 0.25], ["Cr", "2d", "2/3", "1/3", 0.25], ["O", "12i", 0.015, 0.3718, 0.6405]], "relaxed_in": "r²SCAN", "starting_structure": "a calculated one from the Open Quantum Materials Database"}, "values": {"electronic_permittivity": 11.1, "refractive_index": 3.33, "principal_refractive_indices": [2.48, 3.683, 3.683], "birefringence": 1.203, "reflectance_below_the_gap": 0.29, "electronic_polarisability_Å3_per_formula_unit": 19.7, "electronic_permittivity_tensor": [[13.6, 0, 0], [0, 13.6, 0], [0, 0, 6.15]], "born_charges_e": [{"site": "Y", "mean": 5.12, "tensor": [[4.51, -1.46, 0], [1.46, 4.51, 0], [0, 0, 6.34]]}, {"site": "Pt", "mean": 1.8, "tensor": [[1.85, 0, 0], [0, 1.85, 0], [0, 0, 1.68]]}, {"site": "Cr", "mean": 7.45, "tensor": [[8.76, 0, 0], [0, 8.76, 0], [0, 0, 4.83]]}, {"site": "O", "mean": -2.39, "tensor": [[-2.58, -1.42, -1.02], [0.34, -2.47, -1.77], [0.16, -1.2, -2.14]]}]}, "ground_state": {"method": "r²SCAN", "program": "dft", "energy_above_hull_meV_per_atom": 146, "magnetic_order": "ferromagnetic"}, "notes_on_the_results": {"notes": ["The crystal has no gap in r²SCAN, and a separate run found one of 0.65 eV in HSE06. That gap is without spin–orbit coupling, which could narrow or close it.", "Where the gap without exact exchange is narrow or closed, as it is here, HSE06's electronic permittivity can be far off.", "The remaining notes are on the crystal's structure and ground state.", "A distortion to a lower symmetry strains the crystal by up to 0.5% and shifts atoms by up to 0.02 Å, which is averaged out in the structure that is given."]}, "run_times": {"this_property": ["HSE06 single point (18 atoms, 48 k-points, spin-polarised): 3.1 min on 16 vCPUs (Intel Xeon).", "HSE06 DFPT permittivity and Born charges with their ground state (18 atoms, 48 k-points, further k-points of its own for the field's response, spin-polarised): 27 min on 32 vCPUs (Intel Xeon).", "Together these used 15 vCPU-hours."]}}